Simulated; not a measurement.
{"formula": "C19H12O2S", "space_group": "P-1", "property": "refractive index and optical absorption", "method": {"name": "r²SCAN+rVV10 by independent particles, moved to HSE06's gap, without excitons, local fields, phonons or spin–orbit coupling", "program": "dft", "known_error": "In our tests on three crystals of molecules or rare-gas atoms the refractive index was 6 to 9% too high, partly because their relaxed cells are denser than the measured ones."}, "notes": ["Local fields, which are strong in a molecule or a molecular ion, would lower the index most along its bonds, and can halve the birefringence, though they hardly changed a carbonate's.", "The onsets rest on HSE06's gap, which is too narrow in such crystals, and leave out excitons, which lower a real edge and so take back much of that error, or reverse it. In our two tests, that gap lay 0.3 and 0.4 eV above the measured edge of absorption.", "Coordinates of k are in the reciprocal axes of the conventional cell."], "caution": "The crystal's structure or ground state is in some doubt; see the notes after the results.", "values": {"refractive_index_at_long_wavelengths": 2.06, "electronic_permittivity": 4.38, "refractive_index_at_589_nm": 2.45, "refractive_index_at_589_nm_by_polarisation": {"at 22° from b": 1.6, "at 23° from a": 2.19, "at 26° from c": 3.56}, "birefringence_at_long_wavelengths": 0.961, "birefringence_at_589_nm": 1.96, "abbe_number": null, "onset_of_direct_absorption_at_1_per_μm_eV": 1.99, "onset_above_band_gap_eV": 0.01, "onset_of_direct_absorption_at_10_per_μm_eV": 2.11, "direct_absorption_at_589_nm_per_μm": 9.5, "efficiency_of_an_ideal_solar_cell_0.5_μm_thick_by_direct_absorption_percent": 22.8}, "structure": {"cell": {"a": 5.997, "b": 7.34, "c": 15.32, "alpha": 97.71, "beta": 99.57, "gamma": 95.76}, "sites": [["C", "2i", 0.0036, 0.0986, 0.2852], ["C", "2i", 0.014, 0.5398, 0.2053], ["C", "2i", 0.0252, 0.0108, 0.1317], ["C", "2i", 0.0603, 0.1812, 0.38], ["C", "2i", 0.0741, 0.3107, 0.5616], ["C", "2i", 0.0844, 0.6276, 0.2939], ["C", "2i", 0.087, 0.3827, 0.6556], ["C", "2i", 0.1285, 0.101, 0.2171], ["C", "2i", 0.127, 0.7928, 0.49], ["C", "2i", 0.1292, 0.8555, 0.5792], ["C", "2i", 0.1965, 0.0808, 0.8854], ["C", "2i", 0.2125, 0.5365, 0.8137], ["C", "2i", 0.2202, 0.9929, 0.732], ["C", "2i", 0.2421, 0.6589, 0.9782], ["C", "2i", 0.2597, 0.2786, 0.4305], ["C", "2i", 0.2641, 0.3414, 0.5204], ["C", "2i", 0.312, 0.9736, 0.6472], ["C", "2i", 0.3221, 0.083, 0.8164], ["C", "2i", 0.3518, 0.6303, 0.8968], ["H", "2i", 0.0602, 0.6688, 0.9621], ["H", "2i", 0.1205, 0.0146, 0.0776], ["H", "2i", 0.1259, 0.5307, 0.1567], ["H", "2i", 0.2534, 0.7002, 0.3199], ["H", "2i", 0.2669, 0.5411, 1.0142], ["H", "2i", 0.275, 0.8277, 0.4604], ["H", "2i", 0.2708, 0.1509, 0.9526], ["H", "2i", 0.3001, 0.1725, 0.228], ["H", "2i", 0.3287, 0.7842, 0.0218], ["H", "2i", 0.4103, 0.3028, 0.4013], ["H", "2i", 0.4217, 0.4149, 0.5604], ["H", "2i", 0.4948, 0.1534, 0.8278], ["O", "2i", 0.4428, 0.3205, 0.0982], ["O", "2i", 0.4955, 0.0434, 0.6355], ["S", "2i", 0.3369, 0.4999, 0.7199]], "relaxed_in": "r²SCAN+rVV10", "starting_structure": "a measured one from the Crystallography Open Database"}, "ground_state": {"method": "r²SCAN+rVV10", "program": "dft", "energy_above_hull_meV_per_atom": 194, "magnetic_order": "none"}, "notes_on_the_results": {"notes": ["Every transition is moved up by 0.56 eV, which makes the least direct gap 1.99 eV, as in HSE06. That is also its band gap, to within 0.02 eV.", "The transition across r²SCAN+rVV10's least direct gap, at the zone-boundary point k = (−0.5, 0.5, 0.5), is weak: its Kane energy 2|p|²/m is 0.59 eV, as a mean over polarisations. The first transition at that point whose mean Kane energy is 1 eV or more lies 1.48 eV higher.", "Some polarisation reaches 1 per μm at 1.99 eV, and at 3.13 eV all of them do, a spread of 1.14 eV. The first polarisation lies nearly perpendicular to the ab plane and the last at 30° from a, 82° apart.", "Up to 9 eV, the mean ε₂, smoothed by 0.1 eV, has 10 peaks, of which the lowest in energy and the most prominent are 2.2 at 2.1 eV, 4.0 at 3.5 eV, 3.3 at 4.5 eV and 2.3 at 6.1 eV.", "Light of 589 nm lies above the direct gap, so the index there is the real part of a complex one, which we haven't tested and which can change fast with the wavelength. The mean index doesn't rise from 656 nm to 486, where it is 2.34 and 2.28, so it has no Abbe number.", "The mean indices, the absorption, its onsets and the efficiency are from n and k averaged over the three principal polarisations, whose permittivities are the eigenvalues of the complex tensor. The electronic permittivity is the mean of those eigenvalues in the static limit, and so needn't be the mean index squared. At 589 nm the three polarisations have indices of 1.60, 2.19 and 3.56, and coefficients 4πk/λ of 0.14, 0.11 and 28 per μm. The onsets that are given for single polarisations are for linear ones, which needn't be these. Where the polarisations differ much, a real film or powder can be far from their mean, depending on its grains' size and orientation.", "Sunlight (AM1.5G) offers 15.0 mA/cm² above the band gap of 1.98 eV, of which a film 500 nm thick on a mirror, with no reflection at its front, absorbs 14.7. With only the radiative loss of a perfect absorber with that gap, a film's efficiency would be 22.8%.", "The remaining notes are on the crystal's structure and ground state.", "Its volume ends 7% smaller than in the measured structure from which it began. The calculation leaves out thermal and zero-point expansion.", "In our tests on crystals of molecules, so narrow a gap in r²SCAN+rVV10 was typically 25 to 40% narrower than HSE06's, which may itself be too narrow."]}, "run_times": {"this_property": ["HSE06 single point with band energies (68 atoms, 18 k-points, bands at 7 k-points): 47 s on 32 vCPUs (Intel Xeon).", "r²SCAN+rVV10 single point with independent-particle optics (68 atoms, 32 k-points, 267 bands, k·p interpolation between the k-points): 69 s on 16 vCPUs (Intel Xeon).", "r²SCAN+rVV10 single point with independent-particle optics (68 atoms, 32 k-points, 1 k-point for the optics, 81 empty bands): 35 s on 16 vCPUs (AMD EPYC).", "Together these used 53 vCPU-minutes."]}}